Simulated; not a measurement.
{"formula": "K2ZnGeTe4", "space_group": "I-42m", "property": "Bader charges", "method": {"name": "r²SCAN+rVV10, with Bader's analysis of the density", "program": "our DFT code", "known_error": "In our tests on over 100 crystals, our DFT code's and VASP's mean charges of an element differed by 0.01 e in the median, and by about 0.3 e at most, in perchlorates, where our DFT code's match a calculation with all the electrons."}, "notes": ["A Bader charge is not an oxidation state: in a salt it's usually smaller, and in an alloy it also counts how the atoms share the space.", "Our own script averages the atoms' charges, and gives any maximum of the density on a bond between two like atoms of a non-metal or metalloid to those atoms.", "The values leave out spin–orbit coupling.", "The remaining notes are on the crystal's structure and ground state.", "Without spin–orbit coupling, a narrow gap in r²SCAN+rVV10 of a compound of Sb, Te, Hg or Tl can be too wide as well as too narrow.", "With spin–orbit coupling a gap in r²SCAN+rVV10 is usually too narrow, so it needn't be nearer the real one than the gap without."], "structure": {"cell": {"a": 8.5, "c": 6.942}, "sites": [["K", "4c", 0, 0.5, 0], ["Zn", "2a", 0, 0, 0], ["Ge", "2b", 0, 0, 0.5], ["Te", "8i", 0.1665, 0.1665, 0.2586]], "relaxed_in": "r²SCAN+rVV10", "starting_structure": "a calculated one, made by putting other elements into a structure from the Materials Project or the Crystallography Open Database and relaxing it with the learned potential PET-OMat"}, "values": {"mean_charges_e": {"K": 0.79, "Zn": 0.6, "Ge": 0.47, "Te": -0.66}, "mean_basin_volumes_Å3": {"K": 21.0, "Zn": 16.6, "Ge": 19.5, "Te": 43.2}}, "ground_state": {"method": "r²SCAN+rVV10", "program": "our DFT code", "energy_above_hull_meV_per_atom": 0, "magnetic_order": "none"}, "run_times": {"this_property": ["Our DFT code, r²SCAN+rVV10 single point with Bader charges (8 atoms, 144 k-points): 15 s on 4 vCPUs (AMD EPYC)."]}}